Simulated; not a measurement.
{"formula": "GaTeCl", "space_group": "Pnnm", "property": "point defect", "of": {"defect": "interstitial Cl"}, "method": {"name": "r²SCAN+rVV10 supercell at one k-point, searched from several starting structures in PBEsol, corrected for its size, and set against HSE06's band edges", "program": "VASP 6.6.1, with our DFT code for the band edges and the permittivity, and pydefect 0.10.1 for the correction"}, "notes": ["Charges from +1 to −1 were calculated, in a supercell of 48 atoms whose images lie 10.0 Å apart. There, at one mean-value k-point, away from Γ, VASP relaxed nine defect structures with PBEsol, and then, with r²SCAN+rVV10, the best at each charge that the defect held. A relaxation stops, often at its first step in the second functional, once it is predicted to gain under 4 meV more in the first or 8 meV in the second, and that gain is counted. One that runs out of steps may have up to 50 meV left. The size correction (after Kumagai and Oba) uses a static permittivity of 5.5 to 11.6 by axis.", "Only its likeliest places were calculated, so a lower one may have been missed. Only the nearest neighbours are listed, so longer bonds may be left out. HSE06 often makes so wide a gap too narrow, by a few tenths of an eV or, in the widest, by over 2 eV, so levels may lie further from one edge or both than is given, and one just inside the true gap may be missed. The edges' error also passes into the formation energies of charged states, and of those with a shallow or localised carrier.", "The remaining notes are on the crystal's structure and ground state.", "The gap in r²SCAN+rVV10 is typically 20 to 30% too narrow, by our tests.", "With spin–orbit coupling a gap in r²SCAN+rVV10 is usually too narrow, so it needn't be nearer the real one than the gap without."], "caution": "Some of these results are doubtful; see the notes after them.", "values": {"host_band_gap_eV": 3.03, "stable_charges": [1, -1], "transition_levels": [{"charges": "+1/-1", "above_valence_band_eV": 1.18, "below_conduction_band_eV": 1.85}], "formation_energy_with_fermi_level_at_valence_band_top_eV": {"+1": 0.66, "-1": 3.01}, "formation_energy_with_fermi_level_in_mid_gap_eV": 1.49, "growth_for_these_energies": {"favours_the_defect": "most", "chemical_potentials_from_elements_at_0_K_eV": {"Cl": -1.42}, "in_equilibrium_with": ["elemental Te", "solid GaCl₃ (structure by analogy)"]}, "opposite_growth": {"chemical_potentials_from_elements_at_0_K_eV": {"Cl": -1.75}, "in_equilibrium_with": ["solid Ga₃Te₃Cl from the Materials Project"], "adds_to_formation_energy_eV": 0.33}}, "structure": {"cell": {"a": 5.847, "b": 14.401, "c": 4.086}, "sites": [["Ga", "4g", 0.0168, 0.1875, 0], ["Te", "4g", 0.2417, 0.3455, 0], ["Cl", "4g", 0.2622, 0.0727, 0]], "relaxed_in": "r²SCAN+rVV10", "starting_structure": "a measured one from the Crystallography Open Database"}, "ground_state": {"method": "r²SCAN+rVV10", "program": "our DFT code", "energy_above_hull_meV_per_atom": 0, "magnetic_order": "none"}, "notes_on_the_results": {"notes": ["Aligned by the mean electrostatic potential, HSE06's valence-band top lies 0.25 eV below r²SCAN+rVV10's, and its conduction-band bottom 0.26 eV above r²SCAN+rVV10's, whose gap is 2.52 eV with the supercell's settings. These values leave out spin–orbit coupling, which narrows the ground state's gap by 0.16 eV. Unless it is said below, a deep level stays put while those edges move, so its depth changes by that edge's shift.", "The level (+1/−1) takes more than one electron at once (negative U), and there the charge 0 lies 0.36 eV higher with its hole self-trapped (and its self-interaction taken out).", "At a charge of −1, it has 2 Ga at 2.43 to 2.51 Å, and 2 Cl atoms have moved 0.9 to 1.1 Å away from it. At a charge of +1, it has 1 Te at 2.32 Å, and one Ga atom has moved 1.5 Å away from it.", "From its element at 0 K, whatever else that would form, it costs 1.42 eV less.", "The following capture's numbers are only for information, and aren't settled, since one of its two states is never stable. At a charge of 0 the defect can capture an electron from the conduction-band bottom, which frees 2.21 eV. The atoms then move, by 7.3 amu^½ Å in mass-weighted distance, and give 1.40 eV to phonons, so the emission peaks at 0.81 eV. Of that relaxation, 0.15 eV is the correction for the cell's size, mostly for the ions' polarisation beyond it. The motion and its forces are only those within the cell. By the forces that set off that motion, the phonons' mean energy is 21 meV, and so the Huang–Rhys factor is 67. That makes the band 0.40 eV wide at half its height in the cold, and 0.65 eV at 300 K. The two states' parabolas cross 0.12 eV up, which is the classical barrier to capture without light. Any error in HSE06's gap passes into these energies. This capture is at the level (0/−1), 0.81 eV above the valence-band top and 2.21 eV below the conduction-band bottom. That isn't among the levels above, since the state at a charge of 0 misses being stable by 0.36 eV where it comes nearest. In that state the hole traps itself. It is shared by two Cl, which close from 3.06 to 2.65 Å and hold 58% and 25% of its orbital.", "With the Fermi level at the valence-band top, the formation energy is 2.19 eV at a charge of 0. By these runs that charge is never stable.", "Cl₂ is taken as no richer than at 1000 K and 1 bar, and all else is at 0 K. With the Fermi level less than 0.02 eV below the conduction-band bottom its energy is below zero, so it would form until it had pushed the Fermi level back. The supercell's shape and volume were held, and the strain around this Cl reaches its images, so the formation energies may be too high or too low.", "The remaining notes are on the crystal's structure and ground state.", "Learned potentials relaxed some other structures of this formula and put them higher, and DFT didn't calculate them, so one may still be lower."], "on_the_method": {"known_error": "This sort of defect wasn't checked systematically, but donors' levels deeper than 0.1 eV were 0.4 eV from measured ones on average, and anion vacancies' 0.6 eV; formation energies were 0.5 eV off for Schottky and Frenkel pairs, nearly all in halides, and a like calculation of neutral oxygen vacancies was 0.8 eV off."}}, "run_times": {"this_property": ["Our DFT code, r²SCAN single point, 2 runs (12 atoms): 10 s (24 k-points) and 18 s (112 k-points) on 4 vCPUs (AMD EPYC).", "Our DFT code, r²SCAN single point with band energies (12 atoms, 24 k-points, bands at 58 k-points): 9 s on 16 vCPUs (AMD EPYC).", "Our DFT code, r²SCAN single point with band energies, 2 runs (12 atoms, 24 k-points): 8 s (bands at 7 k-points) and 17 s (bands at 27 k-points) on 4 vCPUs (AMD EPYC).", "Our DFT code, HSE06 single point with band energies (12 atoms, 24 k-points, bands at 2 k-points): 72 s on 16 vCPUs (AMD EPYC).", "Our DFT code, r²SCAN single point with band energies (12 atoms, 64 k-points, bands at 4 k-points): 17 s on 4 vCPUs (Intel Xeon).", "Our DFT code, r²SCAN DFPT Γ-point phonons, permittivity and Born charges with their ground state (12 atoms, 48 k-points, 210-point k-mesh for the density and further k-points of its own for the field's response): 1.7 min on 16 vCPUs (AMD EPYC).", "pydefect, finite-size charge corrections, 18 runs: 2 to 5 s each on 4 vCPUs (AMD EPYC), summing to 52 s.", "Its runs, timed or not, include those on the perfect crystal, and any on an element, but not those behind its hull of competing phases."]}}